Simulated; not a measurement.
{"formula": "Cs2P2S6", "space_group": "Immm", "property": "refractive index and optical absorption", "method": {"name": "r²SCAN+rVV10 by independent particles, moved to HSE06's gap, without excitons, local fields, phonons or spin–orbit coupling", "program": "dft", "known_error": "In our tests on 54 crystals with direct gaps over 1.2 eV, it missed the refractive index measured below the gap by 3% on average, while Abbe numbers were about a quarter too high, and absorption near the edge was often only half the measured."}, "notes": ["Local fields, which are strong in a molecule or a molecular ion, would lower the index most along its bonds, and can halve the birefringence.", "The onsets share the error of HSE06's gap. In our tests on 150 semiconductors to which it gave 1 to 4 eV, HSE06 missed the measured gap by 0.3 eV on average, and was up to about 1 eV too narrow in ionic ones.", "Coordinates of k are in the reciprocal axes of the conventional cell.", "The remaining notes are on the crystal's structure and ground state.", "The gap in r²SCAN+rVV10 is typically 20 to 30% too narrow, by our tests."], "structure": {"cell": {"a": 7.136, "b": 8.711, "c": 9.458}, "sites": [["Cs", "4g", 0, 0.2655, 0], ["P", "4i", 0, 0, 0.3429], ["S", "4h", 0, 0.1791, 0.5], ["S", "8m", 0.2377, 0, 0.2361]], "relaxed_in": "r²SCAN+rVV10", "starting_structure": "a calculated one from the Materials Project"}, "values": {"refractive_index_at_long_wavelengths": 2.03, "electronic_permittivity": 4.1, "refractive_index_at_589_nm": 2.1, "refractive_index_at_589_nm_by_polarisation": {"along a": 2.18, "along b": 1.96, "along c": 2.17}, "birefringence_at_long_wavelengths": 0.183, "birefringence_at_589_nm": 0.221, "abbe_number": 16, "onset_of_direct_absorption_at_1_per_μm_eV": 3.14, "onset_above_band_gap_eV": 0.23, "onset_of_direct_absorption_at_10_per_μm_eV": 3.64, "direct_absorption_at_589_nm_per_μm": 0, "efficiency_of_an_ideal_solar_cell_0.5_μm_thick_by_direct_absorption_percent": 3.3}, "ground_state": {"method": "r²SCAN+rVV10", "program": "dft", "energy_above_hull_meV_per_atom": 0, "magnetic_order": "none"}, "notes_on_the_results": {"notes": ["Every transition is moved up by 0.78 eV, which makes the least direct gap 2.93 eV, as in HSE06. The band gap in HSE06 is 2.91 eV, and without phonons nothing is absorbed between the two.", "The transition across r²SCAN+rVV10's least direct gap, at the zone-boundary point k = (0, 0.5, 0.5), is forbidden or nearly so: its Kane energy 2|p|²/m is under 0.01 eV. The first transition at that point whose mean Kane energy is 1 eV or more lies 2.75 eV higher.", "Some polarisation reaches 1 per μm at 3.12 eV, and at 3.40 eV all of them do, a spread of 0.29 eV. By axis, it is first reached at 3.12 eV along a, 3.26 eV along b and 3.40 eV along c.", "Up to 10 eV, the mean ε₂, smoothed, has peaks of 1.2 at 3.7 eV, 2.8 at 5.1 eV, 3.2 at 6.6 eV and 8.7 at 8.9 eV.", "Sunlight (AM1.5G) offers 2.4 mA/cm² above the band gap of 2.91 eV, of which a film 500 nm thick on a mirror, with no reflection at its front, absorbs 1.4. With only the radiative loss of a perfect absorber with that gap, a film's efficiency would be 3.3%."]}, "run_times": {"this_property": ["HSE06 single point with band energies (10 atoms, 45 k-points, bands at 7 k-points): 20 s on 16 vCPUs (AMD EPYC).", "r²SCAN+rVV10 single point with independent-particle optics, 2 runs (10 atoms, 72 k-points): 16 s (1 k-point for the optics, 20 empty bands) and 2.1 min (53 empty bands) on 4 vCPUs (AMD EPYC).", "Together these used 15 vCPU-minutes."]}}